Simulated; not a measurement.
{"formula": "Mg2CuIn3", "space_group": "Cmcm", "property": "electric field gradients and quadrupole couplings", "method": {"name": "r²SCAN", "program": "dft", "known_error": "In our tests on 74 crystals, 83 quadrupole couplings of various elements lay typically 10% from the measured ones, and within 25% four times in five, though small ones can be far off."}, "notes": ["The gradients are for atoms at rest. Vzz is the tensor's principal value of largest size. A coupling is the size of eQVzz/h, for the isotope's tabulated quadrupole moment Q (Stone, IAEA, INDC(NDS)-0833, 2021). A site's number counts its element's sites in the structure's order.", "Spin–orbit coupling is left out, which can move the gradients at and beside In. In our tests it moved some heavy elements' by next to nothing, and Bi's in Bi₂Se₃ by over half.", "At Mg, In1 and In2, a coarser mesh of k-points may change the gradient by up to a quarter, or by 0.04 × 10²¹ V/m² where it is small."], "caution": "Some of these results are doubtful; see the notes after them.", "structure": {"cell": {"a": 14.113, "b": 5.709, "c": 6.334}, "sites": [["Mg", "8e", 0.1441, 0, 0], ["Cu", "4c", 0, 0.22, 0.25], ["In", "4c", 0, 0.733, 0.25], ["In", "8g", 0.1722, 0.4591, 0.25]], "relaxed_in": "r²SCAN", "starting_structure": "a calculated one from the Alexandria database"}, "values": {"sites": {"Mg": {"Vzz_1e21_V_per_m2": 0.81, "asymmetry": 0.21, "isotope": "25Mg", "quadrupole_coupling_size_MHz": 3.9, "highest_NQR_line_MHz": 1.16}, "Cu": {"Vzz_1e21_V_per_m2": 1.75, "asymmetry": 0.43, "Vzz_axis": "along c", "isotope": "63Cu", "quadrupole_coupling_size_MHz": 9.29, "highest_NQR_line_MHz": 4.78}, "In1": {"Vzz_1e21_V_per_m2": 13.5, "asymmetry": 0.22, "isotope": "115In", "quadrupole_coupling_size_MHz": 253, "highest_NQR_line_MHz": 42.0}, "In2": {"Vzz_1e21_V_per_m2": -7.45, "asymmetry": 0.17, "isotope": "115In", "quadrupole_coupling_size_MHz": 139, "highest_NQR_line_MHz": 23.1}}}, "ground_state": {"method": "r²SCAN", "program": "dft", "energy_above_hull_meV_per_atom": 71, "magnetic_order": "none"}, "notes_on_the_results": {"notes": ["At Cu, a coarser mesh of k-points changes the gradient by 8%.", "By Löwdin's projections, Cu's d orbitals hold 9.79 electrons, and dxy + dx²−y² − (dxz + dyz)/2 − dz² is −0.03, with z along the axis of Vzz. These counts move charge from anions to cations, so they compare only between sites with like neighbours, and to about 0.03 electron. A positive imbalance makes Vzz more positive, but uneven p orbitals, which aren't counted, often outweigh it."]}, "run_times": {"this_property": ["r²SCAN single point with electric field gradients, 2 runs (12 atoms): 13 s (420 k-points) and 14 s (750 k-points) on 16 vCPUs (AMD EPYC).", "r²SCAN single point (12 atoms, 420 k-points): 17 s on 16 vCPUs (AMD EPYC).", "Together these used 12 vCPU-minutes."]}}